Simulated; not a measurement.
{"formula": "LaAgGa2Al4", "space_group": "P4/mmm", "property": "relaxed structure and formation energy", "method": {"name": "r²SCAN", "program": "dft", "known_error": "On alloys and other crystals with few anions or none in our tests, it missed measured formation enthalpies by 0.05 eV per atom and volumes by 1.5% on average. Its competing phases and elements may have used one too. Put on one zero, their energies agreed within 0.13 meV per atom in nine of ten, but about one magnetic run in fifty ended in another state."}, "notes": ["A learned potential took the relaxation's first steps, and DFT finished it. No distortion of lower symmetry was looked for, except any that an order of spins or orbitals brings, so the crystal may be unstable against one.", "The hull is built from a list of measured and predicted phases of these elements, in the same method. Most of those were relaxed by a learned potential and then loosely by DFT, which in a few left the potential's cell as it was.", "In our tests the cohesive energies of 22 transition metals missed by 0.4 eV per atom on average, and a compound carries its elements' errors in proportion.", "The states at the Fermi level are averaged over about 0.1 eV.", "The formation energy is relative to double hcp La, fcc Ag, α-Ga and fcc Al.", "Our list of phases has no other structure of this formula, so none was compared."], "structure": {"cell": {"a": 4.412, "c": 8.058}, "sites": [["La", "1a", 0, 0, 0], ["Ag", "1b", 0, 0, 0.5], ["Ga", "2h", 0.5, 0.5, 0.1513], ["Al", "4i", 0, 0.5, 0.3248]], "relaxed_in": "r²SCAN", "before_relaxation": {"source": "a guess, made by putting other elements into another crystal's structure, and relaxing or resizing it with learned potentials", "space_group": "P4/mmm", "cell": {"a": 4.384, "c": 8.075}, "sites": [["La", "1a", 0, 0, 0], ["Ag", "1b", 0, 0, 0.5], ["Ga", "2h", 0.5, 0.5, 0.1502], ["Al", "4i", 0, 0.5, 0.3239]]}}, "values": {"formation_energy_eV_per_atom": -0.379, "energy_above_hull_meV_per_atom": 0, "cohesive_energy_eV_per_atom": 3.73, "band_gap_eV": 0.0, "states_at_fermi_level_per_eV_per_atom": 0.25, "unenhanced_sommerfeld_coefficient_mJ_per_K2_per_mol_of_atoms": 0.6, "density_g_per_cm3": 5.23, "volume_Å3_per_atom": 19.6, "magnetic_order": "none", "dimensions_of_bonding": 3, "is_polar": false, "nearest_neighbours_Å": {"Ga–Ga": 2.44, "Ga–Al": 2.61, "Ag–Al": 2.62, "La–Ga": 3.35}, "neighbours": {"La": "8 Ga at 3.35 Å and 8 Al at 3.42 Å", "Ag": "8 Al at 2.62 Å [cube]", "Ga": "1 Ga at 2.44 Å, 4 Al at 2.61 Å and 4 La at 3.35 Å", "Al": "2 Ga at 2.61 Å, 2 Ag at 2.62 Å, 5 Al (1 at 2.82 and 4 at 3.12 Å) and 2 La at 3.42 Å"}, "lowest_mixture_of_other_formulas": [{"formula": "LaAgGa2Al", "space_group": "I-4m2", "share_of_atoms": 0.625, "formation_energy_eV_per_atom": -0.57, "structure_is_from": "Alexandria"}, {"formula": "Al", "share_of_atoms": 0.375}], "energy_above_that_mixture_meV_per_atom": -22}, "notes_on_the_results": {"notes": ["The relaxed crystal is itself among the listed phases, one built by analogy with a form of LaPdGa₂Al₄.", "No moments survive from a start with parallel spins.", "Its electrons could fill whole bands, but these overlap the next by at least 0.74 eV."]}, "run_times": {"relaxation_and_ground_state": ["The learned potential PET-MAD, first guess at the structure, which DFT may not use (8 atoms): 13 s on 4 vCPUs (AMD EPYC).", "r²SCAN single point, 4 runs (8 atoms): from 8 s (192 k-points, light settings) to 13 s (576 k-points) on 4 vCPUs (AMD EPYC), summing to 40 s.", "r²SCAN relaxation (8 atoms, 294 k-points, 6 steps): 20 s on 4 vCPUs (AMD EPYC).", "r²SCAN relaxation (8 atoms, 576 k-points, 4 steps): 9 s on 16 vCPUs (AMD EPYC).", "r²SCAN single point with band energies (8 atoms, 294 k-points, bands at 148 k-points): 14 s on 4 vCPUs (AMD EPYC).", "Together these used 8.2 vCPU-minutes."]}}